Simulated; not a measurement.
{"formula": "Ba4NiRe2O12", "space_group": "R-3m", "property": "refractive index and optical absorption", "method": {"name": "r²SCAN+U by independent particles, moved to HSE06's gap, without excitons, local fields, phonons or spin–orbit coupling", "program": "dft", "known_error": "We have no test on magnets, and in our tests on 54 other crystals with direct gaps over 1.2 eV, it missed the refractive index measured below the gap by 3% on average."}, "notes": ["In a magnet one shift for all transitions is crude, and those within an ion's own shell, which colour many such crystals, are missing. If p, d or f levels of Re form a band edge, spin–orbit coupling mixes them, which can brighten a weak or forbidden transition, though not one that parity forbids.", "The onsets share the error of HSE06's gap. In our tests on 44 magnetic insulators of 3d metals, HSE06 missed the measured gap, mostly an edge of absorption, by 0.7 eV on average, and was usually too wide.", "Coordinates of k are in the reciprocal axes of the conventional cell.", "The remaining notes are on the crystal's structure and ground state.", "In our tests on oxides of divalent Mn or Ni, the gap in r²SCAN with a U was mostly too narrow, by up to 1.8 eV.", "r²SCAN+U can choose the wrong magnetic order, or give one to a crystal that really has none."], "caution": "The crystal's structure or ground state is in some doubt; see the notes after the results.", "structure": {"cell": {"a": 5.701, "c": 27.75}, "sites": [["Ba", "6c", 0, 0, 0.1305], ["Ba", "6c", 0, 0, 0.292], ["Ni", "3a", 0, 0, 0], ["Re", "6c", 0, 0, 0.4189], ["O", "18h", 0.1562, 0.8438, 0.454], ["O", "18h", 0.1577, 0.8423, 0.6231]], "relaxed_in": "r²SCAN+U (U = 2.4 eV on Ni)", "starting_structure": "a calculated one from the Open Quantum Materials Database"}, "values": {"refractive_index_at_long_wavelengths": 2.28, "electronic_permittivity": 5.21, "refractive_index_at_589_nm": 2.4, "refractive_index_at_589_nm_by_polarisation": {"across c": 2.41, "along c": 2.38}, "birefringence_at_long_wavelengths": 0.031, "birefringence_at_589_nm": 0.028, "abbe_number": 14, "onset_of_direct_absorption_at_1_per_μm_eV": 3.53, "onset_above_band_gap_eV": 0.14, "onset_of_direct_absorption_at_10_per_μm_eV": 3.65, "direct_absorption_at_589_nm_per_μm": 0, "efficiency_of_an_ideal_solar_cell_0.5_μm_thick_by_direct_absorption_percent": 1.2}, "ground_state": {"method": "r²SCAN+U", "program": "dft", "energy_above_hull_meV_per_atom": 0, "magnetic_order": "ferromagnetic", "kind_of_order_is_decided_in_this_method": false}, "notes_on_the_results": {"notes": ["Every transition is moved up by 0.92 eV, which makes the least direct gap 3.40 eV, as in HSE06. That is also its band gap, to within 0.02 eV.", "The transition across r²SCAN+U's least direct gap, at the zone-boundary point k = (0.5, 0, 0.5), is forbidden or nearly so: its Kane energy 2|p|²/m is under 0.01 eV. The first transition at that point whose mean Kane energy is 1 eV or more lies 0.98 eV higher.", "The polarisations' onsets lie close together: their spread, from where one reaches 1 per μm to where all do, is 0.06 eV.", "Up to 10 eV, the mean ε₂, smoothed by 0.1 eV, has a peak of 9.4 at 4.9 eV.", "The remaining notes are on the crystal's structure and ground state.", "The magnetic order is undecided, since the lowest states are too close to rank with confidence."]}, "run_times": {"this_property": ["HSE06 single point with band energies (19 atoms, 32 k-points, bands at 1 k-point, spin-polarised): 20 s on 16 vCPUs (AMD EPYC).", "r²SCAN+U single point with independent-particle optics (19 atoms, 196 k-points, 173 bands, k·p interpolation between the k-points, spin-polarised): 46 s on 16 vCPUs (Intel Xeon).", "r²SCAN+U single point with independent-particle optics (19 atoms, 196 k-points, 1 k-point for the optics, 63 empty bands, spin-polarised): 21 s on 16 vCPUs (Intel Xeon).", "Together these used 23 vCPU-minutes."]}}